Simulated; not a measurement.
{"fragment": "COH", "formula": "CHO", "face": "Al₃Sc(111)", "about": "Part of a network of reactions for the thermal atomic layer deposition of Al3Sc on itself. The slab was cut from the crystal at rev-vdW-DF2's lattice (a = 4.094 Å), and is 7.3 Å thick, with its lowest 50% of atoms held and Al and Sc outermost. In rev-vdW-DF2 it had the lowest surface energy of 9 endings of 5 low-index faces that aren't polar, each in its smallest cell, at chemical potentials midway between those of the film's equilibria with its two neighbouring solids. In rev-vdW-DF2's tests of this slab with Cl, CO and an adatom, a finer k-mesh than the energies' moved an energy of adsorption by up to 0.03 eV (2.3%), a wider cell (where the site was the same) by 0.04 eV (2.8%), and more held layers by 0.11 eV (7.6%), where the percentages are of those energies' mean size.", "method": "Plane-wave PAW DFT. rev-vdW-DF2 made the structures and vibrations, from starts that learned potentials proposed, and r²SCAN+rVV10, optB88-vdW and RPBE are single points on those structures. optB88-vdW is close kin to rev-vdW-DF2, so their agreement shows little, and RPBE has no dispersion, so it binds large fragments too weakly. A star marks what is adsorbed. Each fragment is alone in its cell on a clean face, where a film that grows is crowded and rough. Energies are electronic, with no zero-point energy unless they say so. The slab is Al48Sc16, with its lowest 32 atoms held, in a cell of 1.16 nm² by 22.5 Å, with a dipole correction. Its k-mesh is 2×2 shifted for structures and 3×3 shifted for energies, which are extrapolated from a Gaussian smearing of 0.2 eV. Each energy had a search for lower electronic states. rev-vdW-DF2's also tested for a magnet, and the other methods have spin only where it found one. Free molecules and solids were relaxed in rev-vdW-DF2 too, in cells and meshes of their own, and each method has one cutoff for them and the slab. Atoms count as bonded within 1.22 times the sum of their covalent radii plus 0.1 Å, and hollows of different stacking aren't told apart. Wavenumbers are with the slab held still, so by the reduced mass the stretch of a bond to one of its atoms is too low, by up to about half where that atom is much the lighter.", "search": "The learned potential PET-MAD relaxed 40 starts, which were made by docking it at random sites. It then tried 16 changes to the lowest. Another learned potential relaxed 96 more starts. DFT relaxed 5 of the proposed structures.", "known_errors": ["Against 9 binding energies of H, O and small molecules on Ru, Rh and Ir, derived from measurements, the mean absolute error was 0.33 eV (29% of the mean size) in rev-vdW-DF2, 0.49 (43%) in r²SCAN+rVV10, 0.33 (29%) in optB88-vdW and 0.29 (25%) in RPBE. In rev-vdW-DF2, all of them were too strong. RPBE's error is mostly that of NH₃ and two alkanes, which it binds too weakly or not at all. In rev-vdW-DF2, 7 differences between them of over 0.2 eV (0.61 on average) were 25% off, and 100% had the right sign. So rev-vdW-DF2 missed our pass mark (0.2 eV and 25%, with differences under 50% off and 85% right in sign). Trends between faces are barely tested. No measured case had a halogen, a precursor or a large ligand, or was on Mo or a compound.", "A random 75 early fragments were searched again, about three times as hard and from another seed. In rev-vdW-DF2 that found a state over 0.1 eV lower (3% of a mean formation energy) in 6 of them, by at most 0.8 eV. The larger ones among them had had about 50 to 65 starts on PET-MAD, where later ones have 112."], "first_starts_that_became_something_else_on_PET-MAD": {"OH* + C*": 2}, "formation_energy_eV": {"reaction": "CH4(g) + H2O(g) → COH* + 2.5 H2(g)", "rev-vdW-DF2": 2.15, "r²SCAN+rVV10": 2.37, "optB88-vdW": 2.04, "RPBE": 2.81, "range": "0.77 eV, 33% of their mean size (0.33 eV without RPBE)", "signs": "agree"}, "in_rev-vdW-DF2": {"bonded": "C to 2 Al and 1 Sc; O to 1 Sc", "bonds_to_the_slab_Å": {"C1–Al(s)": [1.98, 1.98], "C1–Sc(s)": [2.25], "O2–Sc(s)": [2.24]}, "own_bonds_Å": {"C1–O2": 1.44, "O2–H3": 0.98}, "bader_charge_e": -1.74, "bader_charges_e": {"C1": -1.21, "O2": -1.09, "H3": 0.56}, "work_function_eV": {"clean": 4.43, "with_it": 4.32}, "d_band_centre_of_the_bonded_atoms_when_clean_eV": 1.95, "largest_move_of_a_slab_atom_Å": 0.18, "wavenumbers_cm-1": "183 220 338 403 514 540 913 1149 3549", "poses_and_their_eV_above_it_on_the_structures_mesh": [["C to 2 Al and 1 Sc; O to 1 Sc", 0.0], ["C to 2 Al and 1 Sc; O to 1 Sc", 0.17], ["C to 2 Al and 1 Sc", 0.21], ["C to 2 Al and 1 Sc", 0.24]], "structure_Å": "C1 0.00 0.00 1.18; O2 0.98 -0.61 2.03; H3 1.52 0.09 2.47; Sc(s) 1.61 -0.95 -0.09; Al(s) -1.33 -1.02 0.13; Al(s) 0.20 1.65 0.11"}, "run_times": ["a search for a fragment's poses with the learned potential PET-MAD (67 atoms): 114 s on 16 vCPUs (AMD EPYC).", "relaxations with a learned potential, and not DFT (67 atoms): 11 s on one shared H100.", "rev-vdW-DF2 relaxation of a slab, 6 runs (64 to 67 atoms): 17 to 145 s each on 16 vCPUs (AMD EPYC, Intel Xeon).", "rev-vdW-DF2 single point on a slab, with a search for lower electronic states, 3 runs (64 to 67 atoms): 12 to 119 s each on 16 vCPUs (AMD EPYC).", "r²SCAN+rVV10 single point on a slab, with a search for lower electronic states, 2 runs (64 to 67 atoms): 69 to 239 s each on 16 vCPUs (AMD EPYC, Intel Xeon).", "optB88-vdW single point on a slab, with a search for lower electronic states, 2 runs (64 to 67 atoms): 25 to 29 s each on 16 vCPUs (AMD EPYC).", "RPBE single point on a slab, with a search for lower electronic states, 2 runs (64 to 67 atoms): 25 to 50 s each on 16 vCPUs (AMD EPYC, Intel Xeon).", "rev-vdW-DF2 force constants of an adsorbate by finite differences in the DFT code (67 atoms): 129 s on 16 vCPUs (AMD EPYC)."]}